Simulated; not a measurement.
{"material": "amorphous SiO₂/largely crystalline HfO₂ with an oxide layer of 75% Zr and 25% Gd", "family": "dipole layers between amorphous silica and largely crystalline hafnia", "design": {"dopant": "Gd", "codopant": "Zr", "share": 75}, "added_cations_1e14_per_cm2": {"Gd": 1.81, "Zr": 5.44}, "method": "Learned potentials made this structure. NEP89 quenched the two films, and PET-MAD relaxed them, and then, with every mass set to 25 u, melted the middle of the stack at 5000 K, held it at 3200 K for 4.5 ps, cooled it to 1400 K in 9 ps and then to 100 K, and relaxed it. r²SCAN in VASP at 420 eV (PAW, Γ point, dipole correction) then relaxed it for up to 12 steps, towards 0.12 eV/Å. Atoms tagged 0 stayed where the potentials put them, and those tagged 2 moved as one body. A threshold shift is the vacuum step of a blank, which is the same stack with a layer of HfO₂, less this stack's. The learned potential is poor for open 4f shells, so it melted Y in place of Gd, and only the DFT relaxation tells the two apart. There Gd is trivalent, with its 4f electrons held in the core, so their levels are left out of the gap. Our DFT code has no PAW file of Eu, Gd or Yb with 4f in the core, so VASP calculated these cells. The undoped ones are our DFT code's.", "check_against_measurements": "This method missed its check: for six elements, differences between mean shifts were 0.32 V off, where 0.25 was allowed and predicting no change gives 0.44. That supports a large change's direction, and not its size. The other quantities are unchecked. Measured with Gd alone, in other stacks: about −0.35 V from a cap of unknown dose, though +0.11 V without the gate's silicon overlayer (Caraveo-Frescas et al., Applied Physics Letters, 2012). No measured shift was compared for Zr.", "limits": "There is no silicon channel, gate metal or fixed charge, and the layer was put at the interface by hand. The potentials have no explicit long-range electrostatics. PET-MAD's energies favour large dipoles more than r²SCAN's do, so it probably exaggerates differences between layers. The slab's free faces can set its gap. The melt's height is fixed by an assumed volume for each oxide, which the added thickness mostly repeats.", "note": "This is one small glass. Its step scatters from glass to glass by 0.6 to 1.2 V, depending on the layer, so only the mean of many is a prediction. A state's shares are of its weight inside VASP's PAW spheres, and another division would give other shares.", "zero_of_the_shifts": "The blank only adds HfO₂ to HfO₂, which should shift nothing, yet its vacuum step lies 0.26 ± 0.05 V from that of the stack with no layer, for an unknown cause. So the zero of these shifts is unsure by about that much, and those from the blank were mostly more negative than the measured ones. This layer's mean shift is negative from the blank and positive from the stack with no layer, so the calculation doesn't show which way it moves a threshold.", "threshold_shift_of_all_cells_V": {"mean": -0.094, "standard_error": 0.072, "cells": 128, "mean_from_the_stack_with_no_layer": 0.171}, "r2SCAN": {"vacuum_step_hafnia_less_silica_eV": -2.016, "slab_gap_eV": 3.969, "highest_filled_state_shares": {"O": 0.97, "Si": 0.01, "Hf": 0.0, "Zr": 0.02, "Gd": 0.01}, "lowest_empty_state_shares": {"O": 0.17, "Si": 0.0, "Hf": 0.38, "Zr": 0.43, "Gd": 0.02}, "threshold_shift_V": 0.74, "largest_force_left_eV_per_angstrom": 0.135, "dopants": {"Gd": {"effective_coordination_number": 4.96, "oxygen_bond_angstrom": 2.3, "share_of_its_oxygens_on_Si": 0.55, "share_of_its_oxygens_on_Hf": 0.36}, "Zr": {"effective_coordination_number": 5.17, "oxygen_bond_angstrom": 2.086, "share_of_its_oxygens_on_Si": 0.52, "share_of_its_oxygens_on_Hf": 0.32}}, "Si_O_Si_bridges": 39, "oxygens_on_one_Si": 18, "O_O_bonds": 0}, "structure_from_the_learned_potentials": {"cell_angstrom": [10.5, 10.5, 29.0], "elements": "O O O O O O Si O Si Si Si O O O O O Si Si Si O O O O O O Si Si Si O O O Si O O O O Si O O O O Si O O O O Si Si O O Si Si O O Si O O O O O Si Si Si Si O O O Si O O O Si O O Hf O O Hf Hf Hf O O O Hf O O O O Hf O O O Hf O O Hf O O O O Hf O Hf O O Hf O O O O O O Hf Hf Hf O Hf Hf O O O Hf Hf O Hf O O O Hf O Hf O O O O O O O O Hf Hf O O Hf Zr O O Gd O Zr O O O Zr O O O Gd O Zr O O O Zr Zr O O", "tags": "01000110010010111010110110011101111010000110111101110000110000011010101022221112112112212212212122211122122221112211111112221112121121212122221111111111111111111111111", "positions_angstrom": [[2.609, 7.785, 8.175], [8.251, 5.108, 11.62], [5.663, 5.964, 8.392], [4.306, 8.141, 6.227], [8.296, 1.01, 6.064], [8.864, 8.371, 14.851], [9.865, 0.866, 15.151], [8.242, 5.737, 7.387], [5.286, 4.387, 8.326], [4.774, 3.216, 16.719], [10.488, 8.053, 6.341], [6.395, 3.799, 7.317], [4.095, 8.049, 14.21], [2.153, 3.563, 5.607], [5.244, 3.989, 9.878], [0.758, 9.79, 9.68], [0.982, 7.107, 11.823], [8.825, 5.439, 5.901], [1.254, 8.294, 9.046], [3.838, 4.085, 7.664], [7.047, 2.321, 10.417], [4.851, 8.302, 10.779], [0.274, 1.742, 5.897], [0.336, 0.389, 13.995], [4.239, 10.25, 12.801], [6.728, 1.001, 6.394], [0.624, 3.317, 6.141], [3.73, 0.884, 11.752], [7.962, 6.755, 9.618], [9.804, 2.509, 15.43], [6.477, 1.127, 8.022], [7.175, 0.926, 9.599], [1.474, 5.683, 12.414], [8.643, 0.354, 10.096], [6.437, 9.074, 15.678], [6.797, 8.0, 7.411], [0.56, 3.637, 9.39], [1.538, 8.068, 5.823], [9.853, 0.628, 8.091], [2.889, 5.972, 6.152], [6.051, 10.086, 5.97], [4.833, 9.648, 9.889], [0.148, 2.104, 9.925], [4.785, 4.361, 5.247], [4.563, 2.289, 11.638], [1.861, 3.875, 10.328], [5.851, 3.147, 11.115], [10.194, 0.571, 9.607], [9.567, 6.902, 5.603], [9.986, 4.85, 9.745], [7.696, 9.45, 14.673], [9.063, 5.944, 10.534], [9.976, 4.324, 5.571], [4.895, 9.647, 8.292], [7.15, 6.618, 8.204], [6.222, 2.207, 5.41], [3.614, 0.156, 10.3], [1.636, 7.5, 10.396], [7.487, 4.775, 5.138], [0.604, 3.731, 7.695], [3.409, 4.463, 6.13], [5.507, 8.925, 6.973], [6.265, 3.812, 5.696], [7.24, 5.161, 12.875], [6.203, 10.386, 10.346], [0.049, 7.833, 7.993], [8.268, 0.459, 15.013], [2.859, 7.511, 6.592], [9.902, 7.047, 11.419], [9.984, 9.557, 5.992], [8.608, 10.157, 18.365], [9.77, 0.587, 6.484], [8.701, 3.523, 21.848], [1.708, 8.774, 21.855], [6.952, 10.187, 22.333], [3.452, 1.128, 23.862], [0.277, 4.689, 20.227], [3.342, 0.523, 18.363], [1.718, 3.245, 19.667], [5.203, 2.275, 23.436], [1.703, 9.786, 18.358], [3.646, 4.902, 13.374], [3.457, 8.819, 23.813], [0.083, 0.54, 18.418], [7.043, 9.433, 13.186], [1.705, 6.052, 22.045], [6.954, 6.378, 23.858], [8.834, 7.191, 17.986], [6.953, 4.937, 22.332], [1.704, 3.524, 21.851], [10.274, 2.185, 19.661], [5.206, 3.521, 21.849], [3.453, 10.187, 22.337], [5.274, 7.202, 18.038], [8.703, 8.772, 21.852], [7.038, 5.994, 18.46], [10.455, 6.378, 23.86], [5.202, 0.8, 22.048], [6.954, 1.129, 23.858], [6.74, 2.04, 19.963], [10.476, 5.809, 18.579], [1.343, 3.398, 13.954], [8.702, 2.275, 23.433], [3.455, 3.57, 23.807], [10.386, 7.36, 20.026], [1.706, 7.523, 23.438], [1.704, 0.802, 22.047], [10.453, 1.13, 23.86], [3.455, 6.376, 23.858], [3.503, 6.66, 16.268], [4.996, 1.929, 17.829], [3.438, 4.636, 20.104], [10.454, 10.188, 22.336], [3.454, 4.937, 22.332], [8.747, 8.56, 19.694], [10.459, 0.26, 16.514], [5.043, 3.301, 19.752], [3.362, 6.014, 18.225], [6.602, 4.679, 20.099], [3.372, 10.027, 16.218], [1.595, 7.057, 18.21], [5.204, 7.524, 23.434], [1.704, 2.274, 23.436], [10.453, 8.82, 23.811], [5.223, 8.516, 19.752], [3.524, 9.894, 20.136], [3.436, 2.036, 19.889], [8.703, 0.799, 22.045], [1.674, 8.397, 19.792], [5.202, 8.772, 21.849], [6.86, 0.665, 18.484], [6.862, 9.946, 20.178], [5.204, 6.049, 22.043], [8.028, 2.328, 17.811], [6.951, 8.82, 23.808], [5.217, 9.854, 18.149], [6.954, 3.571, 23.81], [6.43, 6.564, 12.972], [10.451, 3.571, 23.807], [10.453, 4.939, 22.333], [8.704, 7.524, 23.436], [8.704, 6.051, 22.046], [10.45, 9.882, 20.192], [8.501, 3.134, 19.77], [4.629, 8.48, 16.246], [1.723, 1.83, 18.072], [7.4, 5.41, 16.59], [9.188, 6.44, 15.513], [6.258, 3.925, 12.458], [5.5, 8.359, 12.685], [3.493, 7.349, 19.823], [8.671, 4.846, 18.924], [9.925, 4.653, 16.759], [1.166, 3.808, 15.839], [2.376, 1.443, 12.419], [7.026, 7.45, 19.921], [3.299, 3.306, 16.113], [2.276, 10.084, 13.996], [4.948, 4.433, 17.907], [8.037, 3.548, 16.033], [8.136, 4.825, 14.22], [6.075, 3.108, 15.789], [1.755, 4.549, 18.055], [2.381, 3.698, 12.325], [2.694, 6.394, 14.172], [1.072, 5.788, 15.255], [1.575, 8.052, 13.061]]}, "structure_after_r2SCAN": {"cell_angstrom": [10.5, 10.5, 29.0], "elements": "O O O O O O Si O Si Si Si O O O O O Si Si Si O O O O O O Si Si Si O O O Si O O O O Si O O O O Si O O O O Si Si O O Si Si O O Si O O O O O Si Si Si Si O O O Si O O O Si O O Hf O O Hf Hf Hf O O O Hf O O O O Hf O O O Hf O O Hf O O O O Hf O Hf O O Hf O O O O O O Hf Hf Hf O Hf Hf O O O Hf Hf O Hf O O O Hf O Hf O O O O O O O O Hf Hf O O Hf Zr O O Gd O Zr O O O Zr O O O Gd O Zr O O O Zr Zr O O", "tags": "01000110010010111010110110011101111010000110111101110000110000011010101022221112112112212212212122211122122221112211111112221112121121212122221111111111111111111111111", "positions_angstrom": [[2.609, 7.785, 8.175], [7.987, 4.944, 11.49], [5.663, 5.964, 8.392], [4.306, 8.141, 6.227], [8.296, 1.01, 6.064], [8.332, 8.289, 14.871], [9.384, 0.692, 14.886], [8.242, 5.737, 7.387], [5.286, 4.387, 8.326], [4.187, 2.901, 16.464], [10.488, 8.053, 6.341], [6.395, 3.799, 7.317], [3.811, 7.726, 14.121], [2.153, 3.563, 5.607], [5.168, 3.897, 9.846], [0.716, 9.763, 9.695], [0.784, 6.984, 11.767], [8.825, 5.439, 5.901], [1.233, 8.283, 9.039], [3.838, 4.085, 7.664], [6.943, 2.21, 10.452], [4.7, 8.17, 10.655], [0.274, 1.742, 5.897], [-0.172, 0.282, 13.68], [3.895, 10.008, 12.742], [6.728, 1.001, 6.394], [0.624, 3.317, 6.141], [3.519, 0.703, 11.705], [7.921, 6.747, 9.62], [9.364, 2.305, 15.268], [6.477, 1.127, 8.022], [7.1, 0.839, 9.604], [1.338, 5.556, 12.273], [8.572, 0.26, 10.064], [5.926, 9.126, 15.67], [6.797, 8.0, 7.411], [0.485, 3.58, 9.364], [1.538, 8.068, 5.823], [9.853, 0.628, 8.091], [2.889, 5.972, 6.152], [6.051, 10.086, 5.97], [4.748, 9.572, 9.862], [0.048, 2.07, 9.953], [4.785, 4.361, 5.247], [4.406, 2.066, 11.556], [1.813, 3.802, 10.256], [5.666, 2.972, 11.061], [10.128, 0.526, 9.614], [9.567, 6.902, 5.603], [9.884, 4.758, 9.749], [7.188, 9.371, 14.623], [8.91, 5.811, 10.518], [9.976, 4.324, 5.571], [4.895, 9.647, 8.292], [7.15, 6.618, 8.204], [6.222, 2.207, 5.41], [3.465, 0.007, 10.237], [1.47, 7.426, 10.378], [7.487, 4.775, 5.138], [0.604, 3.731, 7.695], [3.409, 4.463, 6.13], [5.507, 8.925, 6.973], [6.265, 3.812, 5.696], [6.976, 4.985, 12.745], [6.101, 10.312, 10.353], [0.049, 7.833, 7.993], [7.762, 0.403, 14.806], [2.859, 7.511, 6.592], [9.702, 6.879, 11.472], [9.984, 9.557, 5.992], [7.982, 9.815, 18.076], [9.77, 0.587, 6.484], [8.022, 3.124, 21.556], [1.03, 8.375, 21.563], [6.273, 9.788, 22.041], [2.773, 0.729, 23.57], [-0.41, 4.278, 19.96], [2.681, 0.183, 18.113], [1.067, 2.874, 19.394], [4.524, 1.876, 23.144], [1.054, 9.441, 18.089], [3.321, 4.644, 13.46], [2.778, 8.42, 23.521], [-0.562, 0.183, 18.12], [6.606, 9.276, 13.118], [1.026, 5.653, 21.753], [6.276, 5.979, 23.566], [8.191, 6.862, 17.761], [6.274, 4.538, 22.04], [1.025, 3.125, 21.559], [9.618, 1.81, 19.365], [4.528, 3.122, 21.557], [2.774, 9.788, 22.045], [4.702, 6.897, 17.813], [8.024, 8.372, 21.56], [6.391, 5.639, 18.227], [9.776, 5.979, 23.568], [4.523, 0.401, 21.756], [6.275, 0.73, 23.566], [6.099, 1.669, 19.658], [9.82, 5.454, 18.367], [0.841, 3.24, 13.69], [8.024, 1.876, 23.141], [2.776, 3.17, 23.515], [9.723, 7.004, 19.788], [1.027, 7.124, 23.146], [1.025, 0.402, 21.755], [9.774, 0.73, 23.568], [2.776, 5.977, 23.566], [2.914, 6.471, 16.15], [4.374, 1.603, 17.56], [2.789, 4.271, 19.847], [9.775, 9.789, 22.044], [2.775, 4.538, 22.04], [8.092, 8.204, 19.416], [9.948, -0.053, 16.198], [4.403, 2.932, 19.476], [2.706, 5.68, 18.013], [5.944, 4.303, 19.841], [2.808, 9.764, 16.038], [0.927, 6.691, 17.986], [4.526, 7.125, 23.142], [1.025, 1.875, 23.144], [9.774, 8.421, 23.519], [4.593, 8.165, 19.503], [2.837, 9.525, 19.88], [2.797, 1.688, 19.614], [8.025, 0.4, 21.753], [1.009, 8.053, 19.515], [4.523, 8.373, 21.557], [6.228, 0.31, 18.171], [6.227, 9.58, 19.883], [4.526, 5.65, 21.751], [7.425, 1.982, 17.538], [6.272, 8.421, 23.516], [4.551, 9.536, 17.957], [6.275, 3.172, 23.518], [6.219, 6.402, 12.907], [9.772, 3.172, 23.515], [9.774, 4.54, 22.041], [8.025, 7.125, 23.144], [8.026, 5.652, 21.754], [9.794, 9.513, 19.902], [7.855, 2.766, 19.475], [4.136, 8.26, 16.108], [1.08, 1.475, 17.828], [6.793, 5.108, 16.359], [8.689, 6.276, 15.36], [5.968, 3.772, 12.413], [5.163, 8.122, 12.591], [2.848, 7.011, 19.545], [8.01, 4.499, 18.677], [9.342, 4.413, 16.566], [0.595, 3.584, 15.595], [2.16, 1.304, 12.339], [6.389, 7.084, 19.689], [2.699, 2.985, 15.879], [1.804, 9.975, 13.87], [4.321, 4.117, 17.663], [7.489, 3.285, 15.795], [7.838, 4.583, 14.08], [5.512, 2.822, 15.56], [1.142, 4.208, 17.827], [2.134, 3.518, 12.26], [2.306, 6.169, 14.126], [0.558, 5.57, 15.07], [1.264, 7.902, 13.05]]}, "run_times": ["melt and quench of 2 cells with the learned potential PET-MAD, 64 runs (167 atoms): 2,199 to 8,080 s each on 4 vCPUs (AMD EPYC, Intel Xeon).", "r²SCAN relaxation in VASP, 128 runs (167 atoms): 835 to 5,429 s each on 16 vCPUs (AMD EPYC, Intel Xeon).", "HSE06 single point in VASP, 4 runs (167 atoms): 1,705 to 3,071 s each on 16 vCPUs (AMD EPYC, Intel Xeon)."]}